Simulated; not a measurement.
{"formula": "Mn2CoGe", "space_group": "Imm2", "property": "barrier to an atom's migration", "of": {"atom": "Mn", "mechanism": "vacancy", "path": "the easiest"}, "method": {"name": "r²SCAN in a supercell, on paths from nudged elastic bands in the learned potential PET-OMat", "program": "The DFT code, with UPET 0.3.1 and ASE 3.30 for the paths", "known_error": "For vacancies in eight pure metals in our tests, plain r²SCAN missed measured barriers by 0.12 eV on average."}, "notes": ["The barrier is the least energy, above the lowest form of one isolated vacancy, at which the hops that were found join into an endless path. The energy to make the vacancy, its binding to other defects, and zero-point motion are left out.", "The supercell has 64 atoms and repeats every 10.4 Å, with the crystal's lattice held. The vacancy is neutral, since the crystal is a metal.", "The potential's own figures and the size corrections come from structures that the learned potential PET-OMat relaxed and DFT didn't. The potential was trained on PBE.", "Only hops between Mn's own sites were tried, though in an alloy a path through another element's may be lower.", "Each energy has its own size correction, for the strain between the defect and its periodic copies, which the potential finds in a cell of 320 atoms.", "An element's sites are numbered in the order in which the structure lists them.", "The search follows a limited number of forms and hops, and can miss a lower path.", "Fixed settings of the search for hops, unless a run says otherwise: BFGS relaxes the defect's forms to 0.015 eV/Å or for 150 steps, whichever comes first. Each hop is first relaxed halfway along, in up to 5 of the roomiest ways past the atoms in between. Only hops that may bear on a barrier, and a few more, get a band, by one of those ways. Another way gets one only if its middle lies below that band's top, so a lower way can be missed. A band starts with 5 to 9 images between its ends, and has springs of 1 eV/Å² and the improved tangent. FIRE moves it to 0.3 eV/Å or for 25 steps, and then, with its top image climbing and looser limits for the others, to 0.04 eV/Å or for 80 steps. A band that passes a resting place is split there. A top image that hasn't settled is then moved on its own, by BFGS. A hop is given up if its ends relax to other places, if over 0.12 eV/Å is left on its top image, or if an atom jumps over 2.2 Å between images. In a larger cell BFGS relaxes each form and saddle to 0.01 eV/Å or for 110 steps, with a saddle kept from moving along its unstable mode, or along its band if none is found. It counts as lost there if its fastest atom's distance to one of its 4 nearest neighbours changes by over 0.3 Å. Any band still running 120 minutes into the search is stopped, and so is any relaxation at 180 minutes.", "Fixed settings of the denser bands in PET-OMat: up to 12 hops that still have no saddle, and may decide the easiest path or the barrier that was asked for, get such bands from two starts, and keep the lower. Those have 7 to 35 images between their ends, whatever number the run has set, and springs of 5 eV/Å². FIRE moves them whole for up to 250 steps, and only then do their top images climb, by BFGS. They are given up 220 minutes into the search, and in this potential the search's other two limits on time are 180 minutes longer than usual.", "Fixed settings of DFT's correction of a hop: it takes up to 10 quasi-Newton steps, which start from the potential's force constants and move no atom over 0.2 Å. They end once the next is predicted to change the energy by under 0.02 eV, or 0.06 after the last that is allowed, and that change is added. A saddle whose first forces reach 0.15 eV/Å (rms) is also tested by a step off it, if any step is left.", "The remaining notes are on the crystal's structure and ground state.", "r²SCAN puts the magnetic metals Cr, Fe and Co too low in energy beside many of their compounds, so one that has been made can seem unstable, most of all where that element is among its competing phases.", "r²SCAN can give a metal moments that are too large, or that the real one lacks, and can choose the wrong order.", "r²SCAN's large moments on Mn made several metals' volumes over 5% too large in our tests."], "caution": "Some of these results are doubtful; see the notes after them.", "structure": {"cell": {"a": 3.331, "b": 3.972, "c": 7.922}, "sites": [["Mn", "2a", 0, 0, 0], ["Mn", "2b", 0, 0.5, 0.2505], ["Co", "2a", 0, 0, 0.5023], ["Ge", "2b", 0, 0.5, 0.7566]], "relaxed_in": "r²SCAN", "starting_structure": "a calculated one from the Materials Project"}, "values": {"barrier_eV": 0.79, "path_crosses_the_crystal": "along a", "hops_calculated_in_DFT": [{"between": "Mn2 and Mn1", "length_Å": 2.58, "direction": "along ⟨201⟩", "saddle_above_the_lowest_form_eV": 0.79}], "neighbours_of_the_moving_atom": {"at_the_limiting_saddle": "2 Ge at 2.49 Å, 2 Co at 2.51 Å and 2 Mn at 2.66 to 2.73 Å", "nearest_other_atom_there": "Ge at 2.94 Å", "nearest_Ge_there_had_they_not_moved": "2.39 Å", "nearest_Ge_when_it_is_on_its_lattice_site": "4 at 2.63 to 2.77 Å"}, "size_correction_in_the_barrier_eV": -0.12, "by_the_learned_potential_alone": {"barrier_eV": 0.58, "energies_along_the_limiting_hop_without_size_correction_eV": [0.0, 0.11, 0.47, 0.7, 0.59, 0.41, 0.35], "limiting_hop_bows_by_Å": 0.0}}, "ground_state": {"method": "r²SCAN", "program": "dft", "energy_above_hull_meV_per_atom": 92, "magnetic_order": "antiferromagnetic"}, "notes_on_the_results": {"notes": ["As the potential relaxes it, without DFT, the vacancy is lowest at Mn2. It is 0.27 eV higher at Mn1.", "The supercell's net moment is 3.4 μB with the vacancy at rest, and 5.0 at the saddle, where the moving Mn has 3.8. Each was started from one pattern of spins, and other states of the spins or orbitals, which weren't searched, could shift the barrier. Hops that differ only in the spins of their two sites count as one, so another of them may be lower.", "On the potential's vacancy and saddle, r²SCAN found forces of 0.14 eV/Å (rms). Relaxing them in r²SCAN moved atoms by up to 0.18 Å. That took 1 step for the vacancy and 2 steps for the saddle.", "Of 6 candidate hops, the potential has a finished band for 2. With no correction for the cell's size, it has the limiting hop's top at 0.70 eV. The lowest hop that this calculation left to the potential is one from Mn2 to Mn1, of 2.81 Å along ⟨021⟩, with its top at 0.72 eV. Those with no finished band include one from Mn2 to Mn2, of 3.33 Å along a, whose roughly relaxed middle lies at 1.39 eV.", "Joining hops into one network in all three directions takes 0.90 eV, by a calculation that rests partly on structures which only the potential relaxed.", "For such a defect a potential can be much farther from DFT than for a simple ion in a salt. To the potential this lattice is stretched, with a mean tension of 5.4 GPa, which can shift its own values. PET-OMat takes no spins as input, and learned mostly from parallel ones.", "In the supercell the potential has 0.70 eV for the saddle that limits its own easiest path, and on the same structures, with no atom moved, a second potential, MACE-MPA-0, has 0.55 eV.", "The remaining notes are on the crystal's structure and ground state.", "The crystal's relaxation began in space group F-43m with 4 atoms in the primitive cell, and didn't keep that symmetry.", "Against the structure on which the magnetic orders were first compared, the lowest one's relaxation strains the crystal by up to 28.0%."]}, "run_times": {"this_property": ["The learned potential PET-OMat, relaxations and nudged elastic bands for a vacancy's hops, then single points of the smaller cell in MACE-MPA-0 (63 atoms, at least 2 paths, minima and saddles relaxed again with 319 atoms): 5.7 min on 16 vCPUs (AMD EPYC).", "The learned potential PET-OMat, finite-difference Hessian to precondition DFT's steps, 2 runs (63 atoms): 35 to 36 s each on 4 vCPUs (Intel Xeon).", "r²SCAN single point, 6 runs (63 atoms, 4×4×4 k-mesh, spin-polarised): 3.0 to 5.9 min each on 16 vCPUs (AMD EPYC), summing to 27 min.", "Together these used 8.7 vCPU-hours."]}}